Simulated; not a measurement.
{"formula": "AgSn2GeAs4", "space_group": "I-42m", "property": "relaxed structure and formation energy", "method": {"name": "r²SCAN+rVV10", "program": "dft"}, "notes": ["A learned potential took the relaxation's first steps, and DFT finished it. No distortion of lower symmetry was looked for, except any that an order of spins or orbitals brings, so the crystal may be unstable against one.", "The values with spin–orbit coupling rest on a further run, with no atom moved. All the others leave it out.", "The hull is built from a list of measured and predicted phases of these elements, in the same method. Most of those were relaxed by a learned potential and then loosely by DFT, which in a few left the potential's cell as it was.", "In our tests the cohesive energies of 22 transition metals missed by 0.4 eV per atom on average, and a compound carries its elements' errors in proportion.", "The states at the Fermi level are averaged over about 0.1 eV.", "Our list of phases has no other structure of this formula, so none was compared."], "structure": {"cell": {"a": 6.105, "c": 11.553}, "sites": [["Ag", "2a", 0, 0, 0], ["Sn", "4d", 0, 0.5, 0.25], ["Ge", "2b", 0, 0, 0.5], ["As", "8i", 0.2416, 0.2416, 0.3861]], "relaxed_in": "r²SCAN+rVV10", "before_relaxation": {"source": "a calculated one from the Alexandria database", "space_group": "I-42m", "cell": {"a": 6.201, "c": 11.775}, "sites": [["Ag", "2a", 0, 0, 0], ["Sn", "4d", 0, 0.5, 0.25], ["Ge", "2b", 0, 0, 0.5], ["As", "8i", 0.2421, 0.2421, 0.3862]]}}, "values": {"formation_energy_eV_per_atom": 0.032, "energy_above_hull_meV_per_atom": 101, "cohesive_energy_eV_per_atom": 3.27, "band_gap_eV": 0.0, "states_at_fermi_level_per_eV_per_atom": 0.28, "unenhanced_sommerfeld_coefficient_mJ_per_K2_per_mol_of_atoms": 0.65, "density_g_per_cm3": 5.54, "volume_Å3_per_atom": 26.91, "magnetic_order": "none", "formation_energy_with_spin_orbit_eV_per_atom": 0.033, "band_gap_with_spin_orbit_eV": 0.0, "states_at_fermi_level_with_spin_orbit_per_eV_per_atom": 0.28, "dimensions_of_bonding": 3, "is_polar": false, "nearest_neighbours_Å": {"Ge–As": 2.47, "Ag–As": 2.59, "Sn–As": 2.67}, "neighbours": {"Ag": "4 As at 2.59 Å [AgAs₄ tetrahedron, angles 105 to 119°]", "Sn": "4 As at 2.67 Å [SnAs₄ tetrahedron]", "Ge": "4 As at 2.47 Å [GeAs₄ tetrahedron, angles 107 to 116°]", "As": "1 Ge at 2.47 Å, 1 Ag at 2.59 Å and 2 Sn at 2.67 Å"}, "lowest_mixture_of_other_formulas": [{"formula": "SnAs", "space_group": "I4mm", "share_of_atoms": 0.5, "formation_energy_eV_per_atom": -0.094, "structure_is_by_analogy": true}, {"formula": "GeAs2", "space_group": "Pbam", "share_of_atoms": 0.375, "formation_energy_eV_per_atom": -0.059, "structure_is_from": "the Materials Project"}, {"formula": "Ag", "share_of_atoms": 0.125}], "energy_above_that_mixture_meV_per_atom": 101}, "notes_on_the_results": {"notes": ["Through its 4 As, Ag shares corners with 8 Sn and 4 Ge. Through its 4 As, Sn shares corners with 4 Ag, 4 Sn (Sn–As–Sn 108°) and 4 Ge. Through its 4 As, Ge shares corners with 4 Ag and 8 Sn.", "The formation energy is relative to fcc Ag, grey Sn, diamond Ge and grey As.", "No moments survive from a start with parallel spins."], "on_the_method": {"known_error": "On compounds with a large volume per atom in our tests, it missed measured formation enthalpies by 0.06 eV per atom and volumes by 1.7% on average. Its competing phases and elements may have used any of our builds. Put on one zero, their energies agreed within 0.13 meV per atom in nine of ten, but about one magnetic run in fifty ended in another state."}}, "run_times": {"relaxation_and_ground_state": ["The learned potential PET-MAD, first guess at the structure, which DFT may not use (8 atoms): 19 s on 4 vCPUs (Intel Xeon).", "r²SCAN+rVV10 single point, 4 runs (8 atoms): from 14 s (147 k-points, light settings) to 25 s (147 k-points, spin-polarised, light settings) on 4 vCPUs (Intel Xeon), summing to 85 s.", "r²SCAN+rVV10 relaxation (8 atoms, 200 k-points, 5 steps): 9 s on 16 vCPUs (AMD EPYC).", "r²SCAN+rVV10 single point with band energies (8 atoms, 200 k-points, bands at 112 k-points): 30 s on 16 vCPUs (Intel Xeon).", "r²SCAN+rVV10 single point with density of states (8 atoms, 5×5×5 k-mesh, 10×10×10 k-mesh for the density of states): 11 s on 16 vCPUs (Intel Xeon).", "r²SCAN+rVV10+SOC single point with density of states (8 atoms, 5×5×5 k-mesh, 10×10×10 k-mesh for the density of states): 30 s on 16 vCPUs (Intel Xeon).", "Together these used 28 vCPU-minutes."]}}